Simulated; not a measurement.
{"formula": "HfTaRu2", "space_group": "Fm-3m", "property": "Bader charges", "method": {"name": "r²SCAN, with Bader's analysis of the density", "program": "our DFT code", "known_error": "In our tests on over 100 crystals, our DFT code's and VASP's mean charges of an element differed by 0.01 e in the median, and by about 0.3 e at most, in perchlorates, where our DFT code's match a calculation with all the electrons."}, "notes": ["A Bader charge is not an oxidation state: in a salt it's usually smaller, and in an alloy it also counts how the atoms share the space.", "Our own script averages the atoms' charges, and gives any maximum of the density on a bond between two like atoms of a non-metal or metalloid to those atoms.", "Electrons between the atoms, as in an electride, count as an atom's unless the density has a maximum there.", "The values leave out spin–orbit coupling."], "caution": "The crystal's structure or ground state is in some doubt; see the notes after the results.", "structure": {"cell": {"a": 6.38}, "sites": [["Hf", "4a", 0, 0, 0], ["Ta", "4b", 0.5, 0.5, 0.5], ["Ru", "8c", 0.25, 0.25, 0.25]], "relaxed_in": "r²SCAN", "starting_structure": "a calculated one from the Alexandria database"}, "values": {"mean_charges_e": {"Hf": 1.6, "Ta": 1.11, "Ru": -1.35}, "mean_basin_volumes_Å3": {"Hf": 12.3, "Ta": 14.3, "Ru": 19.2}}, "ground_state": {"method": "r²SCAN", "program": "our DFT code", "energy_above_hull_meV_per_atom": 56, "magnetic_order": "ferromagnetic", "kind_of_order_is_decided_in_this_method": false}, "notes_on_the_results": {"notes": ["The remaining notes are on the crystal's structure and ground state.", "The magnetic order is undecided, since the lowest states are too close to rank with confidence. DFT often gives a metal weak moments that the real one lacks, so this one's may not be real."]}, "run_times": {"this_property": ["Our DFT code, r²SCAN single point with Bader charges (4 atoms, 15×15×15 k-mesh, spin-polarised): 45 s on 4 vCPUs (AMD EPYC)."]}}